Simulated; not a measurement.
{"formula": "BaI4", "space_group": "P-1", "property": "Bader charges", "method": {"name": "r²SCAN+rVV10, with Bader's analysis of the density", "program": "our DFT code", "known_error": "In our tests on over 100 crystals, our DFT code's and VASP's mean charges of an element differed by 0.01 e in the median, and by about 0.3 e at most, in perchlorates, where our DFT code's match a calculation with all the electrons."}, "notes": ["Sites are numbered by element in the order of the structure's list, and are given only where an element's atoms differ by 0.05 e or more.", "A Bader charge is not an oxidation state: in a salt it's usually smaller, and in an alloy it also counts how the atoms share the space.", "Our own script averages the atoms' charges, and gives any maximum of the density on a bond between two like atoms of a non-metal or metalloid to those atoms.", "The values leave out spin–orbit coupling.", "The remaining notes are on the crystal's structure and ground state.", "The gap of a halide in r²SCAN+rVV10 is typically 25 to 35% too narrow, by our tests.", "With spin–orbit coupling a gap in r²SCAN+rVV10 is usually too narrow, so it needn't be nearer the real one than the gap without."], "caution": "The crystal's structure or ground state is in some doubt; see the notes after the results.", "values": {"mean_charges_e": {"Ba": 1.52, "I": -0.38}, "charges_of_unlike_sites_e": {"I1": -0.04, "I2": -0.5, "I3": -0.71, "I4": -0.27}, "mean_basin_volumes_Å3": {"Ba": 29.3, "I": 45.8}}, "structure": {"cell": {"a": 5.938, "b": 8.326, "c": 9.217, "alpha": 108.92, "beta": 97.39, "gamma": 92.62}, "sites": [["Ba", "2i", 0.2521, 0.3332, 0.1433], ["I", "2i", 0.0657, 0.8975, 0.6707], ["I", "2i", 0.2577, 0.9034, 0.1208], ["I", "2i", 0.222, 0.436, 0.8031], ["I", "2i", 0.3964, 0.7184, 0.5014]], "relaxed_in": "r²SCAN+rVV10", "starting_structure": "a calculated one from the Open Quantum Materials Database"}, "ground_state": {"method": "r²SCAN+rVV10", "program": "our DFT code", "energy_above_hull_meV_per_atom": 29, "magnetic_order": "none"}, "notes_on_the_results": {"notes": ["The remaining notes are on the crystal's structure and ground state.", "The crystal's relaxation moved far from the starting structure."]}, "run_times": {"this_property": ["Our DFT code, r²SCAN+rVV10 single point with Bader charges (10 atoms, 112 k-points): 30 s on 16 vCPUs (Intel Xeon)."]}}